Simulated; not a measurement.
{"material": "Fm-3m TiC(100) on I4/mmm Pt₂Si(100)", "family": "joints between two conductors", "design": {"substrate": "Pt2Si", "film": "TiC", "fit": 1}, "method": "One abrupt interface between two stoichiometric slabs in vacuum, at 0 K, with the film strained to the substrate. Indices are on the axes of each space group's standard setting. Each crystal was relaxed beforehand in r²SCAN+rVV10 in VASP. The learned potential PET-MAD ranked its faces and endings, and with D3 chose the arrangement, and but for magnetic metals and some other magnets set the film's thinning and inner displacements and each slab's far face, which DFT holds as they are. r²SCAN+rVV10 in our DFT code (PAW, 480 eV, dipole correction) relaxed up to 6 Å on each side of the interface, and the same atoms of each slab alone, for up to three pairs of endings. The values are those of the pair with the highest work of separation less the cost of its two cuts, which is the potential's less what the bare slabs gain in DFT.", "check_against_measurements": {"summary": "The works were compared with published values for 30 pairs. The 6 pairs of solid elements, whose values rest on estimated surface energies, were 0.27 J/m² off (root mean square), but the 24 of a metal on a carbide, nitride or boride, mostly measured as liquid drops and then raised by 28% (the median by which the solid metals' calculated surface energies exceed their liquids' measured surface tensions), were 1.3 J/m² too high on average, and their differences hardly beat predicting none (1.15 against 1.26 J/m²). The work functions of 41 faces, nearly all of elements, were 0.31 eV off, and 0.11 eV too low on average. Works between other compounds, and the distance, are unchecked. About a fifth of the library was added after this comparison: most of its magnets, ordered alloys and semimetals, every crystal of over 24 atoms, and those with Pr, Nd or a noble gas.", "properties": {"work of separation": {"bar": "missed, with an error in a change of 1.18 J/m², against a bar of 0.45 and 1.44 for predicting no change", "least_change_taken_as_resolved": "1.45 J/m²"}, "contact potential": {"bar": "missed, with an error in a change of 0.41 eV, against a bar of 0.30 and 0.82 for predicting no change", "least_change_taken_as_resolved": "0.45 eV"}}}, "warnings": ["Nothing tests how far the two crystals would react in time, or whether this interface could be grown. Other faces, endings or oxygen contents can give very different values."], "substrate": {"formula": "Pt2Si", "space_group": "I4/mmm", "lattice_lengths_A": [3.938, 3.938, 5.954], "face": "(100)", "cells_in_the_ending": 1, "outer_planes_before_relaxing": "Pt₂Si, Pt₂Si at 2.0 Å", "on_the_relaxed_bare_face": "each element's outermost atom lies at a depth of 0.0 Å for Si and 0.1 Å for Pt", "bare_work_function_eV": 5.33}, "film": {"formula": "TiC", "space_group": "Fm-3m", "lattice_lengths_A": [4.326, 4.326, 4.326], "face": "(100)", "cells_in_the_ending": 1, "outer_planes_before_relaxing": "TiC, TiC at 2.2 Å", "on_the_relaxed_bare_face": "each element's outermost atom lies at a depth of 0.0 Å for C and 0.1 Å for Ti", "note": "The lattice lengths are the unstrained crystal's, and the bare levels the strained film's.", "bare_work_function_eV": 4.51}, "fit": "8 cells of TiC(100) on 3 of Pt₂Si(100), with [011] along [001], in 70.3 Å² and 150 atoms; the film is strained by −2.7% and −3.5% in the plane and +1.6% along its normal", "values": {"work_of_separation_J_per_m2": 2.32, "shortest_distance_across_A": 2.12, "contact_potential_eV": -0.83}, "standard_errors": {}, "definitions": {"work_of_separation_J_per_m2": "The energy to part the interface into two relaxed slabs, with the film still strained.", "shortest_distance_across_A": "The shortest distance between an atom of the substrate and one of the film.", "contact_potential_eV": "The film's work function less the substrate's, on the bare faces that join."}, "search": ["the learned potential PET-MAD, with D3's dispersion, relaxed 32 placings, and has a work of separation of 2.51 J/m² for this one", "Pt₂Si ends, before relaxing and in one cell of its face, in Pt₂Si, Pt₂Si at 2.0 Å", "TiC ends, before relaxing and in one cell of its face, in TiC, TiC at 2.2 Å"], "other_endings": [], "bonding": "shortest distance across 2.12 Å (C–Pt, the film's atom first); contacts within 1.17 times their covalent radii and 0.7 Å of both atoms' shortest: C–Pt 8.5 per nm² at 2.12–2.18 Å, Ti–Si 5.7 per nm² at 2.71–2.72 Å, Ti–Pt 11.4 per nm² at 2.83–2.84 Å", "structure": {"cell_A": [[0.0, 5.954, 0.0], [-11.814, 0.0, 0.0], [0.0, 0.0, 38.4]], "symbols": "Pt Pt Si Pt Pt Si Pt Pt Si Pt Pt Si Pt Pt Si Pt Pt Si Pt Pt Si Pt Pt Si Pt Pt Si Pt Pt Si Pt Pt Si Pt Pt Si Pt Pt Si Pt Pt Si Pt Pt Si Pt Pt Si Pt Pt Si Pt Pt Si Ti C Ti C Ti C Ti C Ti C Ti C Ti C Ti C Ti C Ti C Ti C Ti C Ti C Ti C Ti C Ti C Ti C Ti C Ti C Ti C Ti C Ti C Ti C Ti C Ti C Ti C Ti C Ti C Ti C Ti C Ti C Ti C Ti C Ti C Ti C Ti C Ti C Ti C Ti C Ti C Ti C Ti C Ti C Ti C Ti C Ti C Ti C Ti C", "substrate_atoms": 54, "positions_from_the_learned_potential_A": [[-7.88, 1.57, 7.74], [-7.88, 4.38, 7.75], [-5.91, 2.98, 7.67], [-5.91, 4.48, 9.69], [-5.91, 1.47, 9.69], [-7.88, 0.0, 9.57], [-7.88, 1.48, 11.63], [-7.88, 4.47, 11.63], [-5.91, 2.98, 11.62], [-5.95, 4.45, 13.61], [-5.95, 1.5, 13.61], [-7.88, 5.95, 13.63], [-7.88, 1.47, 15.69], [-7.87, 4.48, 15.7], [-5.95, 2.98, 15.67], [-5.74, 4.47, 17.62], [-5.75, 1.47, 17.62], [-7.87, 0.01, 17.65], [-3.94, 1.57, 7.74], [-3.94, 4.38, 7.75], [-1.97, 2.98, 7.67], [-1.97, 4.48, 9.69], [-1.97, 1.47, 9.69], [-3.94, 0.0, 9.57], [-3.94, 1.48, 11.63], [-3.94, 4.47, 11.63], [-1.97, 2.98, 11.62], [-1.97, 4.47, 13.54], [-1.97, 1.48, 13.55], [-3.96, 5.95, 13.56], [-3.92, 1.56, 15.45], [-3.92, 4.39, 15.45], [-1.97, 2.97, 15.58], [-1.96, 4.42, 17.61], [-1.97, 1.52, 17.61], [-3.85, 5.95, 17.15], [-0.0, 1.57, 7.74], [-0.0, 4.38, 7.75], [-9.85, 2.98, 7.67], [-9.85, 4.48, 9.69], [-9.85, 1.47, 9.69], [-11.81, 0.0, 9.57], [-11.81, 1.48, 11.63], [-0.0, 4.47, 11.63], [-9.84, 2.98, 11.62], [-9.8, 4.45, 13.61], [-9.81, 1.5, 13.61], [-11.79, 0.0, 13.56], [-0.01, 1.56, 15.45], [-0.01, 4.39, 15.45], [-9.8, 2.98, 15.67], [-10.01, 4.47, 17.62], [-10.01, 1.48, 17.62], [-0.08, 5.95, 17.15], [-7.88, 1.47, 30.61], [-9.35, 5.94, 30.73], [-9.35, 5.94, 28.49], [-7.88, 1.47, 28.51], [-7.88, 1.47, 26.32], [-9.35, 5.94, 26.33], [-9.36, 5.94, 24.16], [-7.88, 1.47, 24.15], [-7.88, 1.47, 22.03], [-9.36, 5.94, 21.99], [-9.32, 5.94, 19.93], [-7.88, 1.46, 19.76], [-4.92, 1.47, 30.61], [-6.4, 5.94, 30.73], [-6.4, 5.94, 28.49], [-4.92, 1.47, 28.51], [-4.92, 1.47, 26.32], [-6.4, 5.94, 26.33], [-6.39, 5.94, 24.16], [-4.92, 1.47, 24.12], [-4.92, 1.48, 21.97], [-6.39, 5.94, 21.99], [-6.44, 5.94, 19.93], [-4.96, 1.47, 19.69], [-1.97, 1.47, 30.61], [-3.45, 5.94, 30.73], [-3.45, 5.94, 28.49], [-1.97, 1.47, 28.51], [-1.97, 1.47, 26.32], [-3.45, 5.94, 26.33], [-3.44, 5.94, 24.13], [-1.97, 1.47, 24.1], [-1.97, 1.48, 21.92], [-3.45, 5.94, 21.89], [-3.46, 5.94, 19.8], [-1.97, 1.48, 19.72], [-10.83, 1.47, 30.61], [-0.49, 5.94, 30.73], [-0.49, 5.94, 28.49], [-10.83, 1.47, 28.51], [-10.83, 1.47, 26.32], [-0.49, 5.94, 26.33], [-0.5, 5.94, 24.13], [-10.84, 1.47, 24.12], [-10.83, 1.48, 21.97], [-0.49, 5.94, 21.89], [-0.48, 5.94, 19.8], [-10.79, 1.47, 19.69], [-7.88, 4.45, 30.61], [-9.35, 2.96, 30.73], [-9.35, 2.96, 28.49], [-7.88, 4.45, 28.51], [-7.88, 4.45, 26.32], [-9.35, 2.96, 26.33], [-9.36, 2.96, 24.15], [-7.88, 4.45, 24.15], [-7.88, 4.45, 22.03], [-9.36, 2.96, 21.96], [-9.31, 2.96, 19.88], [-7.88, 4.45, 19.78], [-4.92, 4.45, 30.61], [-6.4, 2.96, 30.73], [-6.4, 2.96, 28.49], [-4.92, 4.45, 28.51], [-4.92, 4.45, 26.32], [-6.4, 2.96, 26.33], [-6.39, 2.96, 24.15], [-4.92, 4.45, 24.12], [-4.92, 4.45, 21.97], [-6.4, 2.96, 21.96], [-6.45, 2.96, 19.88], [-4.96, 4.45, 19.7], [-1.97, 4.45, 30.61], [-3.45, 2.96, 30.73], [-3.45, 2.96, 28.49], [-1.97, 4.45, 28.51], [-1.97, 4.45, 26.32], [-3.45, 2.96, 26.33], [-3.44, 2.96, 24.13], [-1.97, 4.45, 24.1], [-1.97, 4.44, 21.92], [-3.45, 2.96, 21.87], [-3.49, 2.96, 19.74], [-1.97, 4.44, 19.72], [-10.83, 4.45, 30.61], [-0.49, 2.96, 30.73], [-0.49, 2.96, 28.49], [-10.83, 4.45, 28.51], [-10.83, 4.45, 26.32], [-0.49, 2.96, 26.33], [-0.5, 2.96, 24.13], [-10.84, 4.45, 24.12], [-10.83, 4.45, 21.97], [-0.49, 2.96, 21.87], [-0.45, 2.96, 19.74], [-10.79, 4.45, 19.69]], "relaxed_positions_A": [[-7.88, 1.57, 7.74], [-7.88, 4.38, 7.75], [-5.91, 2.98, 7.67], [-5.91, 4.48, 9.69], [-5.91, 1.47, 9.69], [-7.88, 0.0, 9.57], [-7.88, 1.48, 11.63], [-7.88, 4.47, 11.63], [-5.91, 2.98, 11.62], [-5.96, 4.45, 13.63], [-5.96, 1.51, 13.63], [-7.88, 5.95, 13.65], [-7.88, 1.48, 15.73], [-7.88, 4.48, 15.73], [-5.95, 2.98, 15.71], [-5.63, 4.46, 17.68], [-5.64, 1.49, 17.68], [-7.88, 0.0, 17.64], [-3.94, 1.57, 7.74], [-3.94, 4.38, 7.75], [-1.97, 2.98, 7.67], [-1.97, 4.48, 9.69], [-1.97, 1.47, 9.69], [-3.94, 0.0, 9.57], [-3.94, 1.48, 11.63], [-3.94, 4.47, 11.63], [-1.97, 2.98, 11.62], [-1.97, 4.48, 13.54], [-1.97, 1.48, 13.54], [-3.97, 5.95, 13.55], [-3.92, 1.57, 15.43], [-3.92, 4.38, 15.43], [-1.97, 2.97, 15.57], [-1.97, 4.43, 17.62], [-1.97, 1.51, 17.62], [-3.82, 5.95, 17.11], [-0.0, 1.57, 7.74], [-0.0, 4.38, 7.75], [-9.85, 2.98, 7.67], [-9.85, 4.48, 9.69], [-9.85, 1.47, 9.69], [-11.81, 0.0, 9.57], [-11.81, 1.48, 11.63], [-0.0, 4.47, 11.63], [-9.84, 2.98, 11.62], [-9.79, 4.45, 13.63], [-9.79, 1.51, 13.63], [-11.78, -0.0, 13.55], [-0.02, 1.57, 15.43], [-0.02, 4.38, 15.43], [-9.8, 2.98, 15.71], [-10.12, 4.46, 17.68], [-10.11, 1.49, 17.68], [-0.12, 5.95, 17.11], [-7.88, 1.48, 30.67], [-9.35, 5.94, 30.78], [-9.35, 5.95, 28.54], [-7.88, 1.48, 28.57], [-7.88, 1.48, 26.37], [-9.35, 5.94, 26.39], [-9.36, 5.94, 24.21], [-7.88, 1.48, 24.21], [-7.88, 1.47, 22.09], [-9.36, 5.95, 22.03], [-9.31, 5.95, 19.95], [-7.88, 1.49, 19.85], [-4.92, 1.48, 30.67], [-6.4, 5.94, 30.78], [-6.4, 5.95, 28.54], [-4.92, 1.48, 28.57], [-4.92, 1.48, 26.37], [-6.4, 5.94, 26.39], [-6.39, 5.94, 24.21], [-4.91, 1.48, 24.18], [-4.92, 1.48, 22.03], [-6.39, 5.95, 22.03], [-6.44, 5.95, 19.95], [-4.97, 1.48, 19.75], [-1.97, 1.48, 30.67], [-3.45, 5.94, 30.78], [-3.45, 5.95, 28.54], [-1.97, 1.48, 28.57], [-1.97, 1.48, 26.37], [-3.45, 5.94, 26.39], [-3.44, 5.94, 24.18], [-1.97, 1.48, 24.16], [-1.97, 1.48, 21.96], [-3.45, 5.95, 21.94], [-3.47, 5.95, 19.81], [-1.97, 1.49, 19.75], [-10.83, 1.48, 30.67], [-0.49, 5.94, 30.78], [-0.49, 5.95, 28.54], [-10.83, 1.48, 28.57], [-10.83, 1.48, 26.37], [-0.49, 5.94, 26.39], [-0.5, 5.94, 24.18], [-10.84, 1.48, 24.18], [-10.83, 1.48, 22.03], [-0.49, 5.95, 21.94], [-0.46, 5.95, 19.81], [-10.78, 1.48, 19.75], [-7.88, 4.46, 30.67], [-9.35, 2.97, 30.78], [-9.35, 2.97, 28.54], [-7.88, 4.46, 28.57], [-7.88, 4.46, 26.37], [-9.35, 2.97, 26.39], [-9.36, 2.97, 24.21], [-7.88, 4.45, 24.21], [-7.88, 4.46, 22.09], [-9.36, 2.97, 22.03], [-9.31, 2.97, 19.96], [-7.88, 4.44, 19.85], [-4.92, 4.46, 30.67], [-6.4, 2.97, 30.78], [-6.4, 2.97, 28.54], [-4.92, 4.46, 28.57], [-4.92, 4.46, 26.37], [-6.4, 2.97, 26.39], [-6.39, 2.97, 24.21], [-4.91, 4.46, 24.18], [-4.92, 4.45, 22.03], [-6.39, 2.97, 22.03], [-6.44, 2.97, 19.96], [-4.97, 4.46, 19.76], [-1.97, 4.46, 30.67], [-3.45, 2.97, 30.78], [-3.45, 2.97, 28.54], [-1.97, 4.46, 28.57], [-1.97, 4.46, 26.37], [-3.45, 2.97, 26.39], [-3.44, 2.97, 24.18], [-1.97, 4.46, 24.16], [-1.97, 4.45, 21.96], [-3.45, 2.97, 21.93], [-3.48, 2.97, 19.78], [-1.97, 4.45, 19.75], [-10.83, 4.46, 30.67], [-0.49, 2.97, 30.78], [-0.49, 2.97, 28.54], [-10.83, 4.46, 28.57], [-10.83, 4.46, 26.37], [-0.49, 2.97, 26.39], [-0.5, 2.97, 24.18], [-10.84, 4.46, 24.18], [-10.83, 4.45, 22.03], [-0.49, 2.97, 21.93], [-0.45, 2.97, 19.78], [-10.78, 4.46, 19.76]], "largest_force_eV_per_A": 0.023}, "run_times": ["structure search with the learned potential PET-MAD and D3 (150 atoms): 155 s on 16 vCPUs (Intel Xeon).", "r²SCAN+rVV10 relaxation of a slab in our DFT code, 3 runs (54 to 150 atoms): 65 to 508 s each on 16 vCPUs (Intel Xeon).", "r²SCAN+rVV10 single point of a slab in our DFT code, 3 runs (54 to 150 atoms): 100 to 712 s each on 16 vCPUs (Intel Xeon)."]}